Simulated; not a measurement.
{"molecule": "Si(CF3)", "what": "The cross section and rate for the ionisation of (trifluoromethyl)silicon by electrons, with its polarisability, in the gas", "formula": "CF3Si", "ligands": {"CF3": "trifluoromethyl"}, "about": "Each species is calculated as one molecule in vacuum, in its lowest form found. Molecules are chosen to fill series, and some have never been made.", "series": ["The ions of M(CF3), in the gas", "The ions of SiX, in the gas", "The ions of SiHₙ(CF3), in the gas", "The ions of SiMeₙ(CF3), in the gas", "The ions of Si(CF3)ₙ, in the gas", "The ions of Si(CF3)Fₙ, in the gas", "The ions of Si(CF3)Clₙ, in the gas"], "method": {"structure": "The lowest form found of the neutral, a doublet, from starts that the learned potential OrbMol-v2 proposed. It was relaxed in ωB97X-D3(BJ), in PySCF.", "cross_section": "The binary-encounter-Bethe (BEB) model of Kim and Rudd (Phys. Rev. A 50, 3954), a formula with no fitted constant, on the binding and kinetic energies of Hartree–Fock orbitals from PySCF 2.15.1. Those are in def2-TZVP. The level with the largest share (96%) of the orbital that ωB97X-D3(BJ)'s ion lacks is moved to ωB97M-V's vertical ionisation energy, as is any that lies above that, and the others keep Hartree–Fock's energies, which are often too deep. The rates depend strongly on those levels, so they're rougher than the peak. It's the total over all the ions that a collision gives, but leaves out excitation followed by autoionisation. Orbitals of like energies are listed together. Atoms beyond Ne have that basis uncontracted, and SBKJC core potentials, after Huo and Kim (Chem. Phys. Lett. 319, 576). Ionisation from those cores is left out.", "on_G₀W₀'s_levels": "The same sum, on ωB97X-D3(BJ)'s orbitals in that basis, with their binding energies from PySCF's G₀W₀ (density-fitted, by analytic continuation), and with no level moved. Each estimates a band of the photoelectron spectrum, without spin–orbit coupling, though beyond about 20 eV a real band often breaks up into satellites. Levels that DFT puts deeper than 40 eV only keep DFT's energies, and are marked so. A level's make-up is Löwdin's, in the free atoms' orbitals. Each spin has levels of its own, which only roughly stand for the ion's multiplets.", "dipole_and_polarisability": "ωB97M-V without its VV10 term, in PySCF, with all electrons in x2c-TZVPPall and diffuse functions. The polarisability is the electronic part alone, from the dipole in small static fields."}, "checks_against_measurements": ["On 13 measured peak cross sections of main-group molecules (etchants, CO2 and halides of Si, Ga, Ge and Sn), BEB on Hartree–Fock's levels is off by a mean of 1.54 Å² (20.6%), and it misses the limits that were set beforehand (20% in values, 50% in their differences, and 85% of those with the right sign). Its mean signed error is -9.8%, and its largest is 3.71 Å². Its differences between related molecules are 38% off, and 10 of the 11 that are clearly not zero have the right sign. On those 13, BEB on G₀W₀'s levels is off by 22.7%, and misses the limits too. On 7 more (alcohols, oxides of nitrogen and C2H2), which are too few to judge, the two are off by 12.5% and 20.6%, or 16.1% and 19.5% with a rough value for SiMe4.", "The rates, and the cross sections away from the peak, aren't checked.", "On 240 measured photoelectron bands up to 20 eV, of 50 small closed-shell molecules with no metal (matched in order), G₀W₀ is off by a mean of 0.24 eV (1.6%) and at most 1.0 eV, which passes the limit of 3% that was set beforehand. On 58 measured first bands of closed shells, many with heavy atoms, G₀W₀ is off by a mean of 0.15 eV (1.3%) and at most 0.5 eV, which passes the limit of 3% that was set beforehand. Radicals' aren't checked.", "On 16 measured polarisabilities (of hydrides, halides, three metallocenes and OsO4), ωB97M-V is off by a mean of 0.31 Å³ (3.6%), which passes the limit of 6% that was set beforehand, as do its trends. It had no case like this one, so this counts as unchecked."], "vertical_ionisation_energy_eV": {"ωB97M-V": 8.26, "PBE0-D3(BJ)": 8.56, "r²SCAN-D4": 8.62, "B2GP-PLYP-D3(BJ)": 8.44, "CCSD(T)": 8.48}, "Hartree–Fock_orbitals_[binding_eV,kinetic_eV,electrons]": [[9.0, 13.9, 1, "moved to the ionisation energy"], [11.0, 27.3, 1], [11.7, 35.8, 1], [15.9, 47.5, 1], [17.1, 44.8, 1], [17.5, 94.2, 2], [17.9, 90.6, 4], [19.1, 84.6, 4], [22.0, 74.6, 4], [22.4, 58.2, 2], [26.2, 75.2, 2], [44.2, 105.4, 4], [46.6, 91.9, 2], [312.4, 436.5, 2], [716.5, 1013.4, 6]], "BEB_cross_section_Å²": {"10 eV": 0.289, "12 eV": 0.665, "15 eV": 1.32, "20 eV": 2.34, "30 eV": 4.45, "50 eV": 6.51, "70 eV": 7.22, "100 eV": 7.37, "200 eV": 6.34, "500 eV": 4.02, "1000 eV": 2.52}, "its_peak": {"eV": 92, "Å²": 7.38}, "BEB_rate_coefficient_for_Maxwellian_electrons_m³_per_s": {"kT = 2 eV": {"value": 3.4e-16, "with_the_methods'_highest_and_lowest_ionisation_energies": [2.7e-16, 3.4e-16]}, "kT = 3 eV": {"value": 2e-15, "with_the_methods'_highest_and_lowest_ionisation_energies": [1.7e-15, 2e-15]}, "kT = 5 eV": {"value": 1e-14, "with_the_methods'_highest_and_lowest_ionisation_energies": [9.4e-15, 1e-14]}, "kT = 10 eV": {"value": 4.8e-14, "with_the_methods'_highest_and_lowest_ionisation_energies": [4.6e-14, 4.8e-14]}}, "on_G₀W₀'s_levels": {"G₀W₀_levels_[binding_eV,kinetic_eV,electrons,make-up]": [[8.6, 15.4, 1, "93% Si 3p"], [10.8, 38.5, 1, "33% Si 3p, 26% Si 3s"], [11.2, 43.6, 1, "31% Si 3p, 24% F 2p"], [14.8, 47.6, 1, "49% Si 3s, 46% F 2p"], [15.1, 96.2, 2, "100% F 2p"], [15.6, 49.3, 1, "50% F 2p, 49% Si 3s"], [15.7, 90.1, 4, "97% F 2p"], [16.7, 84.9, 4, "99% F 2p"], [19.8, 75.4, 4, "74% F 2p"], [19.9, 52.2, 2, "49% F 2p, 31% C 2p"], [23.3, 77.8, 2, "50% F 2p, 22% C 2s"], [37.9, 105.9, 4, "83% F 2s"], [40.3, 90.3, 2, "69% F 2s"], [285.8, 435.9, 2, "100% C 1s", "DFT's"], [674.7, 1012.8, 6, "100% F 1s", "DFT's"]], "BEB_cross_section_Å²": {"10 eV": 0.206, "12 eV": 0.573, "15 eV": 1.18, "20 eV": 2.54, "30 eV": 5.05, "50 eV": 7.39, "70 eV": 8.18, "100 eV": 8.34, "200 eV": 7.16, "500 eV": 4.53, "1000 eV": 2.84}, "its_peak": {"eV": 91, "Å²": 8.36}, "BEB_rate_coefficient_for_Maxwellian_electrons_m³_per_s": {"kT = 2 eV": 2.8e-16, "kT = 3 eV": 1.8e-15, "kT = 5 eV": 1e-14, "kT = 10 eV": 5.2e-14}, "agreement": "Its first level, at 8.57 eV, is 4% above ωB97M-V's vertical ionisation energy. Its peak is 13% above that on Hartree–Fock's levels, and its rate at kT = 3 eV is 8% below theirs."}, "in_ωB97M-V": {"dipole_moment_D": 2.13, "mean_polarisability_Å³": 7.31}, "atoms_in_ωB97X-D3(BJ)_Å": "Si 0.000 0.000 0.000; F -0.635 -0.724 -2.465; C -0.327 0.475 -1.880; F -1.366 1.304 -2.116; F 0.724 0.983 -2.560", "run_times": ["ωB97X-D3(BJ) relaxations of a neutral species, with its vibrations, and its single points in four functionals and with spin–orbit coupling, and its ions at that structure, its Hartree–Fock orbitals and its dipole in small fields, in PySCF (5 atoms): 514 s on 4 vCPUs (Intel Xeon).", "ωB97X-D3(BJ) single points of a neutral and its cation, with the neutral's Hartree–Fock orbitals and G0W0 levels, in PySCF (5 atoms): 38 s on 4 vCPUs (AMD EPYC)."]}